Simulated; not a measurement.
{"formula": "Rb2TeSe4", "space_group": "C2/m", "property": "infrared spectrum", "method": {"name": "r²SCAN+rVV10, from the harmonic vibrations at Γ and the Born charges, with the response to a field in r²SCAN", "program": "dft", "known_error": "In our tests of r²SCAN on 200 measured infrared and Raman lines of 41 crystals, half of the frequencies were within 1.6% and nine in ten within 7%, soft ones worst, but no intensity was compared with a measurement."}, "notes": ["By symmetry, the optical modes are 5Ag + 4Bg, seen in Raman spectra alone; and 4Au + 5Bu, seen in infrared spectra alone.", "Only a few kinds of bond are examined in naming a mode's motion, so it may also stretch others.", "The lines are at their harmonic, transverse frequencies. Stability away from Γ wasn't calculated. Intensities are areas, averaged over directions and for a mole of the formula as it's written. A relative one has the largest as 100, and is null where symmetry forbids the line. Brackets give the direction of the field that is absorbed. Only the main shares of the kinetic energy are given.", "The values leave out spin–orbit coupling.", "The remaining notes are on the crystal's structure and ground state.", "Without spin–orbit coupling, a narrow gap in r²SCAN+rVV10 of a compound of Sb, Te, Hg or Tl can be too wide as well as too narrow."], "values": {"infrared_active_lines": 9, "strongest_line_cm-1": 97, "its_intensity_km_per_mol": 427, "total_intensity_km_per_mol": 925, "highest_polar_longitudinal_frequency_cm-1": 256, "lines": [{"frequency_cm-1": 41, "symmetry": "Bg", "relative_intensity": null, "raman_active": true, "kinetic_energy": "Se 70%, Rb 30%", "motion": "shifts Se₂ groups"}, {"frequency_cm-1": 64, "symmetry": "Au (∥ b)", "relative_intensity": 6, "raman_active": false, "kinetic_energy": "Rb 44%, Se 34%, Te 22%"}, {"frequency_cm-1": 64, "symmetry": "Ag", "relative_intensity": null, "raman_active": true, "kinetic_energy": "Rb 73%, Se 27%"}, {"frequency_cm-1": 66, "symmetry": "Bu (⊥ b)", "relative_intensity": 6, "raman_active": false, "kinetic_energy": "Rb 55%, Se 31%"}, {"frequency_cm-1": 69, "symmetry": "Ag", "relative_intensity": null, "raman_active": true, "kinetic_energy": "Rb 92%"}, {"frequency_cm-1": 69, "symmetry": "Bg", "relative_intensity": null, "raman_active": true, "kinetic_energy": "Se 75%, Rb 25%"}, {"frequency_cm-1": 75, "symmetry": "Bu (⊥ b)", "relative_intensity": 8, "raman_active": false, "kinetic_energy": "Rb 48%, Se 36%, Te 16%"}, {"frequency_cm-1": 97, "symmetry": "Bu (⊥ b)", "relative_intensity": 100, "raman_active": false, "kinetic_energy": "Te 57%, Se 40%", "motion": "stretches Te–Se"}, {"frequency_cm-1": 101, "symmetry": "Bg", "relative_intensity": null, "raman_active": true, "kinetic_energy": "Se 58%, Rb 42%"}, {"frequency_cm-1": 108, "symmetry": "Au (∥ b)", "relative_intensity": 42, "raman_active": false, "kinetic_energy": "Se 56%, Te 22%, Rb 22%"}, {"frequency_cm-1": 113, "symmetry": "Bu (⊥ b)", "relative_intensity": 30, "raman_active": false, "kinetic_energy": "Se 52%, Rb 35%"}, {"frequency_cm-1": 121, "symmetry": "Ag", "relative_intensity": null, "raman_active": true, "kinetic_energy": "Se 67%, Rb 33%"}, {"frequency_cm-1": 127, "symmetry": "Au (∥ b)", "relative_intensity": 25, "raman_active": false, "kinetic_energy": "Se 58%, Te 35%", "motion": "stretches Te–Se"}, {"frequency_cm-1": 127, "symmetry": "Bg", "relative_intensity": null, "raman_active": true, "kinetic_energy": "Se 97%", "motion": "stretches Te–Se"}, {"frequency_cm-1": 147, "symmetry": "Ag", "relative_intensity": null, "raman_active": true, "kinetic_energy": "Se 99%", "motion": "turns Se₂ groups"}, {"frequency_cm-1": 148, "symmetry": "Bu (⊥ b)", "relative_intensity": 0, "raman_active": false, "kinetic_energy": "Te 57%, Se 39%"}, {"frequency_cm-1": 250, "symmetry": "Ag", "relative_intensity": null, "raman_active": true, "kinetic_energy": "Se 100%", "motion": "stretches Se–Se"}, {"frequency_cm-1": 256, "symmetry": "Au (∥ b)", "relative_intensity": 0, "raman_active": false, "kinetic_energy": "Se 100%", "motion": "stretches Se–Se"}]}, "structure": {"cell": {"a": 10.995, "b": 8.561, "c": 5.283, "beta": 116.24}, "sites": [["Rb", "4i", 0.3235, 0, 0.6662], ["Te", "2a", 0, 0, 0], ["Se", "8j", 0.0849, 0.2373, 0.7381]], "relaxed_in": "r²SCAN+rVV10", "starting_structure": "a calculated one from the Materials Project"}, "ground_state": {"method": "r²SCAN+rVV10", "program": "dft", "energy_above_hull_meV_per_atom": 0, "magnetic_order": "none"}, "notes_on_the_results": {"notes": ["The Born charges, as means over directions and each element's atoms, are 1.35 for Rb, 2.82 for Te and −1.38 for Se. A line's dipole needn't follow from the mean Born charges, since their principal values run from −0.66 to 5.49 for Te and from −2.79 to −0.44 for Se."]}, "run_times": {"this_property": ["r²SCAN+rVV10 finite-difference Γ-point phonons with their ground state (7 atoms, 96 k-points): 38 s on 16 vCPUs (AMD EPYC).", "r²SCAN DFPT permittivity and Born charges with their ground state (7 atoms, 96 k-points, further k-points of its own for the field's response): 92 s on 4 vCPUs (AMD EPYC 9R45).", "Together these used 16 vCPU-minutes."]}}